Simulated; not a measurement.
{"material": "amorphous Ti₅₆Ta₂₅Bi₁₉ oxide", "nominal_atomic_percent": {"Bi": 6.27, "O": 67.0, "Ta": 8.25, "Ti": 18.48}, "how_its_cells_were_made": "The learned potential PET-MAD-S 1.6 cooled 6 melts of about 97 atoms (starting temperature 3700 to 4500 K) at 81 to 99 K/ps, with its pressure corrected to DFT's, to 45% of their starting temperature, and then to 300 K in a few ps. VASP, in r²SCAN+rVV10 without spin, then relaxed each glass's atoms and volume at 0 K. Springs kept the hot anions from pairing. So fast a quench leaves more disorder than a real glass has, and the composition may really crystallise or unmix.", "cell": "Number 3 of 5. One cell's values scatter about the glass's.", "atoms_in_the_cell": {"Bi": 6, "O": 65, "Ta": 8, "Ti": 18}, "structure": {"method": "A learned potential's quench, last relaxed in r²SCAN+rVV10 by our DFT code.", "cubic_cell_side_angstrom": 10.931, "positions_angstrom": {"Bi": [[9.07, 2.22, 3.12], [6.0, 5.83, 5.28], [9.96, 8.12, 10.74], [5.38, 7.64, 8.21], [8.15, 4.39, 9.71], [2.87, 10.71, 1.55]], "O": [[2.71, 1.83, 4.16], [2.05, 0.36, 6.33], [10.42, 4.34, 8.6], [8.83, 6.45, 9.33], [1.03, 7.45, 10.3], [1.25, 4.82, 2.5], [4.43, 9.74, 5.26], [10.31, 6.45, 1.3], [5.16, 7.24, 1.05], [5.15, 4.45, 0.89], [4.92, 10.08, 1.32], [0.74, 6.44, 4.7], [7.09, 5.36, 3.21], [3.25, 4.64, 9.6], [3.65, 7.32, 9.64], [6.86, 9.12, 10.51], [0.97, 10.69, 3.66], [10.36, 9.8, 6.1], [9.26, 10.6, 9.94], [7.98, 7.57, 1.72], [1.55, 2.9, 8.0], [7.5, 1.47, 5.61], [2.81, 9.71, 10.68], [3.55, 1.13, 9.01], [7.12, 10.21, 2.34], [7.25, 9.67, 5.21], [10.56, 1.47, 6.01], [8.38, 2.81, 7.69], [5.25, 0.72, 3.47], [1.19, 10.17, 8.68], [1.21, 1.32, 10.64], [4.24, 6.36, 6.65], [0.14, 9.61, 1.14], [10.04, 8.58, 3.58], [2.76, 8.79, 2.56], [8.0, 4.7, 0.98], [6.8, 0.72, 10.64], [0.3, 2.58, 3.79], [2.19, 4.48, 5.27], [9.22, 0.26, 3.94], [4.84, 1.88, 6.15], [3.42, 9.13, 7.9], [9.5, 7.18, 6.12], [2.95, 6.31, 1.17], [5.84, 2.99, 8.85], [8.61, 10.92, 7.55], [10.09, 8.54, 8.4], [9.68, 4.95, 3.45], [6.98, 2.32, 2.08], [7.07, 6.56, 7.01], [1.8, 8.28, 5.83], [4.63, 1.6, 0.6], [6.41, 4.03, 6.25], [1.67, 5.98, 7.56], [10.45, 4.08, 5.92], [5.08, 3.65, 3.65], [0.91, 4.61, 10.68], [9.93, 0.95, 1.64], [3.54, 6.56, 4.11], [5.54, 8.28, 3.26], [9.34, 2.67, 10.57], [10.67, 1.28, 8.6], [7.47, 8.8, 8.19], [6.2, 0.56, 8.25], [5.89, 5.99, 9.58]], "Ta": [[10.21, 2.85, 7.33], [2.52, 6.25, 5.76], [6.47, 8.64, 1.32], [1.46, 4.59, 8.83], [10.77, 8.11, 5.2], [4.37, 5.76, 10.67], [6.46, 2.37, 7.04], [0.45, 4.46, 4.2]], "Ti": [[6.05, 0.76, 1.43], [7.51, 10.44, 9.18], [2.95, 9.72, 6.3], [8.51, 10.9, 5.66], [6.24, 4.03, 2.25], [10.35, 10.27, 7.97], [2.29, 8.61, 9.48], [8.66, 5.87, 2.16], [1.14, 1.12, 4.86], [4.45, 2.09, 4.4], [3.82, 7.43, 2.53], [1.12, 5.82, 1.01], [5.21, 1.51, 9.69], [10.21, 1.2, 10.66], [1.75, 1.08, 8.95], [8.56, 7.38, 7.78], [10.44, 10.22, 2.66], [5.85, 9.9, 4.08]]}}, "density": {"method": "The volume that VASP's r²SCAN+rVV10 gave after the learned potential's quench.", "known_error": "It was 4% from the measured density (root mean square) in 45 oxide glasses and dense films.", "g_per_cm3": 5.85}, "thermal_conductivity": {"method": "Calculated by the harmonic theory of Allen and Feldman, in r²SCAN+rVV10 without spin, by our plane-wave PAW DFT code. That relaxed the cell's atoms again at its volume, to 0.003 eV/Å, and found its force constants by perturbation theory, at 500 eV and Γ. They were interpolated to 4×4×4 wavevectors, with the long-ranged forces of the Born charges. A mode's diffusivity sums its couplings to the others by the heat flux, and we gave that sum's delta function a Gaussian's standard deviation of 1.1 meV, which is four spacings of the lower half of the modes. The modes have Bose–Einstein statistics, and the structure is frozen at every temperature. Anharmonicity, the long free paths of sound waves, any electrons' heat and a film's interfaces are left out.", "known_error": "It usually reads low, and it failed its check on films. For about 55 bulk oxide glasses at room temperature, it gave a median 0.8 of the measured value, and 0.65 to 1.1 for eight in ten. About a quarter of those were measured as diffusivities, which we multiplied by our own heat capacities. For 19 oxide and nitride films the median was 0.8 too, but that range was 0.5 to 1.6, and it predicted the changes between one laboratory's films no better than assuming none. In–Zn and In–Ga–Zn oxides read 0.45 to 0.75, and no oxide of Hf or Zr could be checked. Other temperatures are nearly unchecked, and the cold values can be much lower still, as Si₃N₄'s was at 100 K.", "at_300_k_w_per_m_k": 0.77, "along_x_y_and_z_at_300_k_w_per_m_k": [0.831, 0.686, 0.794], "by_temperature_w_per_m_k": {"100 K": 0.378, "150 K": 0.527, "200 K": 0.635, "250 K": 0.713, "300 K": 0.77, "400 K": 0.844, "500 K": 0.887, "600 K": 0.914}}, "dielectric_response": {"method": "Perturbation theory in r²SCAN+rVV10 by our DFT code, on a shifted 2×2×2 mesh, with the ions' part from the harmonic modes at Γ. One soft mode can dominate that part in a cell.", "known_error": "These weren't themselves checked against measurements. In 356 oxide cells both constants were a median 2% above those of a method in VASP, whose static constant erred by about 25% against measured oxides. That one was 1.6 to 1.8 times too high for five of nine films with much La or Zr, and only 0.4 to 0.6 of the four highest measured constants, those of Nb₂O₅, SrTa₂O₆, LaLuO₃ and a bismuth borate.", "electronic_dielectric_constant": 4.91, "static_dielectric_constant": 26.4, "mean_born_charges_e": {"Bi": 4.59, "O": -2.62, "Ta": 6.58, "Ti": 5.01}}, "notes_on_the_results": {"remarks": ["One melt gave no relaxation. The relaxation stalled."]}, "run_times": ["r²SCAN+rVV10 relaxation, perturbation theory with a field and Allen–Feldman sums in our DFT code (97 atoms): 520 s on 16 vCPUs (AMD EPYC)."]}